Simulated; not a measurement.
{"formula": "Na3ScNp2S6", "space_group": "C2/m", "property": "magnetic ground state among collinear orders", "method": {"name": "r²SCAN", "program": "dft", "known_error": "On compounds of Ce, Yb and the actinides in our tests, it told rightly whether a magnet has a net moment or is an antiferromagnet in 29 of 41, and gave moments to 30 of 43 that have no magnetic order."}, "notes": ["The moments are spins alone, and a site's is that within a sphere whose radius is about 0.4 of its atom's shortest bond.", "The values with spin–orbit coupling rest on a further run, with no atom moved and the spins started along c. All the others leave it out. A small change in an actinide's spin doesn't show that the coupling matters little.", "A partly filled 5f shell has several states in r²SCAN, and a calculation can end in one that is up to 0.1 eV per atom above the lowest, with another gap and another ranking of the magnetic orders.", "The moments on neptunium are the spins alone, without the orbital moment, which opposes the spin and is usually as large or larger. The real moments on neptunium, and their order, may be quite different, or they may vanish.", "r²SCAN puts the filled 5f levels of neptunium too high and the empty ones too low, so the real gap may be much wider than r²SCAN's.", "The ground state's two gaps alone don't show whether spin–orbit coupling has inverted the bands.", "With spin–orbit coupling a gap in r²SCAN is usually too narrow, unless the bands are inverted, so it needn't be nearer the real one than the gap without."], "caution": "Some of these results are doubtful; see the notes after them.", "values": {"magnetic_order": "ferromagnetic", "kind_of_order_is_decided_in_this_method": false, "net_moment_μB_per_formula_unit": 8.0, "magnetisation_T": 0.34, "site_moments_μB": {"Sc": 0.07, "Np": 3.61}, "with_spin_orbit": {"sizes_of_spin_moments_μB": {"Np": 3.46}, "net_spin_moment_μB_per_formula_unit": 7.75}, "without_it_on_the_same_k_points": {"sizes_of_spin_moments_μB": {"Np": 3.61}, "net_spin_moment_μB_per_formula_unit": 8.0}, "list_of_orders": null}, "structure": {"cell": {"a": 6.915, "b": 11.983, "c": 6.988, "beta": 109.32}, "sites": [["Na", "2a", 0, 0, 0], ["Na", "4g", 0, 0.3334, 0], ["Sc", "2d", 0, 0.5, 0.5], ["Np", "4h", 0, 0.1667, 0.5], ["S", "4i", 0.2605, 0, 0.725], ["S", "8j", 0.2335, 0.3424, 0.7275]], "relaxed_in": "r²SCAN", "starting_structure": "a calculated one from the Alexandria database"}, "ground_state": {"method": "r²SCAN", "program": "dft", "energy_above_hull_meV_per_atom": 13}, "notes_on_the_results": {"notes": ["The magnetic order is undecided, since the lowest states are too close to rank with confidence. One of them has opposed spins and no net moment, and the values are for another.", "This is the lowest state found from 12 collinear starts. With the full k-points, and relaxed only where that promised a gain, the best other state lies within 0.1 meV per Np of it. The gap depends on the order: in r²SCAN and on the same k-points, another state, with opposed spins and no net moment, has a gap that is 0.13 eV wider.", "The runs that ranked the magnetic orders may have filled the f orbitals differently, so the energies of the first, rougher runs aren't listed.", "A run with spin–orbit coupling can settle in several states, so it was started both afresh and from the saved density of a run without the coupling. The start from the density gives the values with the coupling, since it ended 159 meV per Np atom below the fresh start, which had no gap, or one under 0.05 eV. These starts can't rule out a still lower state. Each run that read the density was on the DFT code, and its time includes a repeat of the run that saved it."]}}